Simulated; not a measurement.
{"title": "the dangling bond of (*Ge)₂(*SiH)Ge• taking Br from HBr, on Si₀.₅Ge₀.₅(100)-(2×1), with one H on each dimer atom", "sort": "a dangling bond's halogenation", "process": "chemical etching, by neutral molecules or atoms in a vacuum, with no ions, light or solvent", "equation": "(*Ge)₂(*SiH)Ge• + HBr(g) → (*Ge)₂(*SiH)GeBr + H(g)", "notation": "A star marks an atom that is bound to the rest of the solid, a dot a dangling bond, and (g) one molecule or atom in the gas.", "surface": "Si₀.₅Ge₀.₅(100)-(2×1), with one H on each dimer atom. On the reacting Ge atom, H was taken off, which leaves a dangling bond.", "molecules": ["HBr, hydrogen bromide"], "series": [{"series": "A dangling bond takes a halogen from a molecule (the surface: Si₀.₅Ge₀.₅(100)-(2×1), with one H on each dimer atom; the site: 1; the atom's end groups: none; the atom's bonds to the solid: 3)", "what_changes": "the etchant", "here": "HBr"}, {"series": "A dangling bond takes a halogen from a molecule (the etchant: HBr; the atom's end groups: none; the atom's bonds to the solid: 3)", "what_changes": "the surface and its site", "here": "Si₀.₅Ge₀.₅(100)-(2×1), with one H on each dimer atom; site 1; (*Ge)₂(*SiH)Ge"}], "method": {"slab": "The slab was cut from the bulk crystal, with 7 atomic layers and an H-capped back. The lowest 2 layers and their H are held. For this record DFT relaxed all but the 32 held atoms of the slab's 79 (Ge₂₈Si₂₈H₂₃), in a periodic cell of 11.07 by 11.07 Å at 90° (1.22 nm²) that is 27.5 Å high. The cell's sides and the held atoms' places were set beforehand, with our DFT code, another plane-wave PAW code.", "dft": "Plane-wave PAW DFT in VASP 6.6.1, with a cutoff of 500 eV, a 2×2 mesh of k-points shifted from Γ by 0.5 and 0.5 of a step, Gaussian smearing of 0.01 eV and a dipole correction. Each gas is one molecule in a box, at the same cutoff. The PAW datasets are VASP's Br_GW, Ge_GW, Ge_d, H_GW and Si, whose projectors are applied in real space on slabs. Of an element's two, the one with the d shell as valence is for its atoms in the bonds that the search named, those that leave, those bound to N, O or F before the step, and a gas's. Structures were converged on r²SCAN+rVV10's own forces, to 0.03 eV/Å unless a doubt says otherwise, by our optimiser, in which a learned potential only chooses the next point. Each energy is then a single point from a fresh start, with its total moment held at a whole number. Where a closed shell on a slab had orbitals that polarise easily, or a narrow gap, a start with opposed moments was tried too, and a triplet if that won, if the gap was narrow or, in r²SCAN+rVV10, if one atom had filled and empty levels close together. A molecule with a small gap was tried at other total moments. Other methods began from r²SCAN+rVV10's moments, and on a slab kept an open shell's total. The lowest state is given, and that search can miss a lower one. The values in HSE06-D3(BJ), rev-vdW-DF2 and RPBE are such single points on r²SCAN+rVV10's structures, and not those methods' own minima or saddles. RPBE has no dispersion term, so can put a state that dispersion binds, as it does a large adsorbed molecule, far too high. Short launches in RPBE start each run, seed its spins, and print the charges of r²SCAN+rVV10's orbitals, which they then hold still. Their energies and forces, of which VASP can warn, aren't used. HSE06's exact exchange is on VASP's coarser grid (PRECFOCK = Fast), which by an estimate puts about 1% of such cases off by 0.02 to 0.05 eV, or over 10% of a small value.", "search": "Paths were searched with the potential PET-MAD (PET-MAD-S 1.6, learned from r²SCAN without spin), with D3(BJ) added. From 1 choice of reacting atoms it relaxed 112 poses with the bonds half made, tried to climb from 16 of them to saddles, and drove the bonds from 10 other starts, and found 6 paths, repeats included. 2 of the lowest paths were then tried in DFT. The record gives one that runs downhill from the gas if there is one, and otherwise the lowest, preferring those without side reactions. A lower path, or another reaction altogether, may exist. Any barrier between the gas and the path's start wasn't searched for in DFT. Beside those counts, a second search from 40 new starts, with another learned potential, offered DFT one further path. The lowest product was also sought by a second search, from new starts.", "clusters": "A value “on a cluster” is the slab's in HSE06-D3(BJ), plus the named method's less HSE06-D3(BJ)'s on H10BrGe3Si, which is cut from each structure around the reacting atoms, with H on its 8 cut bonds. A gas is its own cluster. Those runs are PySCF's, all-electron and scalar-relativistic (X2C), with density fitting and no counterpoise correction. The functionals are in x2c-TZVPPall with added diffuse functions, and the VV10 and rVV10 terms are evaluated on densities that were converged without them. CCSD(T) is on restricted Hartree–Fock orbitals in x2c-TZVPPall, with a frozen core, and without the empty natural orbitals that MP2 and HSE06 hardly fill. MP2 adds those orbitals and the step to x2c-QZVPPall with diffuse functions, without extrapolating. Whatever the cluster leaves out, such as most of a molecule's binding by dispersion, stays the hybrid's. As a test of the cut, the change from r²SCAN+rVV10 to HSE06-D3(BJ) in the reaction energy differs by 0.02 eV between cluster and slab, or 4% of that value. In six steps of deposition, ωB97M-V's values on a cluster lay a mean 0.07 eV (6%) from its values on the whole slab in our DFT code, mostly binding more, and 0.19 eV (25%) for one adsorption.", "zero_point_terms": "They are harmonic, from the vibrations of 7 atoms at and around the reacting bonds, with all the others held. DFT's are from central differences of 0.03 Å, which soften the turning of an X–H, so that a free H₂'s or HF's reads up to about 200i cm⁻¹. "}, "known_errors": ["For five abstractions of H from silanes and germane by H or Br atoms in the gas, whose measured activation energies are 0.03 to 0.22 eV, r²SCAN+rVV10 and HSE06-D3(BJ) gave no barrier, and CCSD(T) on r²SCAN+rVV10's paths was 67% too low, so all missed our mark. These checks, and any counts of repeated searches, are from calculations in our DFT code, another code. The quickest 26 of 28 steps that were searched afresh in both codes had the same sort of outcome, though in one a search found only a part of the path. Their r²SCAN+rVV10 barriers and other energies differed by a mean 0.018 eV (under 2%), and by at most 0.05 eV but for two reaction energies (0.13 and 0.28 eV), whose searches probably found different products. The other 2 weren't compared.", "In a random 44 steps with a whole barrier, a harder search from another seed moved that by a mean 0.04 eV (3%), and lowered no highest saddle by over 0.05 eV, but in two it found only a barrier 0.3 or 0.5 eV (5 or 48%) higher. Of eight with a partial or stray path, it lowered one by 1.05 eV (75% of those barriers' mean). Of 11 with no barrier, it gave a saddle in one. ", "Energies are electronic ones, extrapolated to no smearing, with no zero-point, thermal or entropy terms and no spin–orbit coupling. They hold for this slab and coverage, and the slab's size wasn't varied for this case."], "doubts": ["Semilocal DFT spreads an unpaired electron too widely, which usually lowers a radical's barriers, and can remove them.", "The alloy is one random arrangement, with each layer half Ge and every dimer Si–Ge, whereas Ge gathers at a real face.", "Some of these results are doubtful; see the notes after them."], "reacting_bonds": {"mechanism_searched": "The reacting Ge atom takes Br from the molecule, whose rest leaves as a radical. Its taking H instead wasn't searched, and may be easier.", "site_and_mechanism": "directly", "bonds_to_form": ["Ge52–Br80"], "bonds_to_break": ["Br80–H81"]}, "outcome": "No saddle was found. The path rose to a shallow minimum 0.76 eV above its start. So as far as it was followed, the step needs only the rise to the products apart. The rest of the way to the gas wasn't calculated.", "values": [{"quantity": "rise with no saddle", "definition": "The energy of the products apart less that of the adsorbed complex. r²SCAN+rVV10 found no saddle on the way. The other methods didn't test for one.", "eV": {"r²SCAN+rVV10": 0.87, "CCSD(T) on a cluster": 0.75, "HSE06-D3(BJ)": 0.8, "rev-vdW-DF2": 1.01, "RPBE": 0.88, "ωB97M-V on a cluster": 0.75}, "agreement": "The slab's 3 methods with dispersion span 0.21 eV, or 24% of r²SCAN+rVV10's value.", "zero_point_term_to_add_eV": {"r²SCAN+rVV10": -0.14}}, {"quantity": "adsorption energy", "definition": "The energy of the adsorbed complex less that of the reactants apart. It's negative where the gas binds, before it reacts. Only places near the reacting sites were searched.", "eV": {"r²SCAN+rVV10": -0.28, "CCSD(T) on a cluster": -0.17, "HSE06-D3(BJ)": -0.32, "rev-vdW-DF2": -0.3, "RPBE": -0.01, "ωB97M-V on a cluster": -0.17}, "agreement": "The slab's 3 methods with dispersion agree on the sign, and span 0.04 eV, or 14% of r²SCAN+rVV10's value.", "zero_point_term_to_add_eV": {"r²SCAN+rVV10": 0.0}}, {"quantity": "reaction energy", "definition": "The energy of the products apart less that of the reactants apart. It's negative where the step releases energy. The surface after was relaxed from this path's end, and may not be in its lowest form.", "eV": {"r²SCAN+rVV10": 0.59, "CCSD(T) on a cluster": 0.59, "HSE06-D3(BJ)": 0.49, "rev-vdW-DF2": 0.71, "RPBE": 0.88, "ωB97M-V on a cluster": 0.58}, "agreement": "The slab's 3 methods with dispersion agree on the sign, and span 0.22 eV, or 37% of r²SCAN+rVV10's value. RPBE, without dispersion, has the same sign as r²SCAN+rVV10.", "zero_point_term_to_add_eV": {"r²SCAN+rVV10": -0.14}}, {"quantity": "reaction energy before anything leaves", "definition": "The energy of the path's end less that of the reactants apart.", "eV": {"r²SCAN+rVV10": 0.58, "CCSD(T) on a cluster": 0.58, "HSE06-D3(BJ)": 0.47, "rev-vdW-DF2": 0.69, "RPBE": 0.87, "ωB97M-V on a cluster": 0.57}, "agreement": "The slab's 3 methods with dispersion agree on the sign, and span 0.22 eV, or 38% of r²SCAN+rVV10's value. RPBE, without dispersion, has the same sign as r²SCAN+rVV10.", "zero_point_term_to_add_eV": {"r²SCAN+rVV10": -0.13}}, {"quantity": "desorption energy of what leaves", "definition": "The energy of the products apart less that of the path's end. It includes the surface's relaxation afterwards, and no barrier to it was searched for.", "eV": {"r²SCAN+rVV10": 0.01, "CCSD(T) on a cluster": 0.01, "HSE06-D3(BJ)": 0.01, "rev-vdW-DF2": 0.01, "RPBE": 0.01, "ωB97M-V on a cluster": 0.01}, "agreement": "The slab's 3 methods with dispersion agree on the sign, and span 0.00 eV.", "zero_point_term_to_add_eV": {"r²SCAN+rVV10": -0.01}}], "notes": ["A separate search over sites and conformers found no product of this equation alone that lies more than 0.05 eV below this path's."], "states": {"about": "All of these are r²SCAN+rVV10's, unless a key names another method. An atom's number is its place in the cell, and a bonded neighbour is any atom within about 1.3 times the sum of the covalent radii, which at a saddle can be a mere contact. Energies count from the surface before the step, with any arriving gas far away. Stiff vibrations are the harmonic ones above 1300 cm⁻¹, of the atoms around the reacting bonds alone. An atom's moment is that within its Voronoi cell. A slab's gap and edges are those of the whole thin slab at its k-points, surface states and underside included, so they aren't the material's own. Those points omit Γ, so they can overstate even the slab's gap, and serve only to compare states. Where a molecule has no bound empty level, its LUMO is a state of its box. The dipole is the whole cell's, and is positive where its positive end is on top. Bader's charges are left out where their basins were doubtful, and on a slab with covalent bonds between like atoms, where their signs can mislead. Hirshfeld's are on another scale, and are usually several times smaller. ", "in_order": [{"state": "the surface before the step", "is": "a minimum", "stiff_vibrations_per_cm": [2156], "bonded_neighbours_Å": {"Ge52": "Ge44 2.45, Ge45 2.45, Si49 2.46"}, "hirshfeld_charges_e": {"Ge52": 0.01}, "moments_muB": {"cell": 1.0, "Ge52": 0.59}, "gap_eV": {"r²SCAN+rVV10": 0.89, "HSE06-D3(BJ)": 1.24}, "band_edges_from_the_vacuum_eV": {"r²SCAN+rVV10": {"highest_filled": -4.99, "lowest_empty": -4.1}, "HSE06-D3(BJ)": {"highest_filled": -5.15, "lowest_empty": -3.92}}, "dipole_e_Å": -0.01}, {"state": "the arriving gas", "is": "a molecule of HBr", "lengths_Å": {"Br80–H81": 1.42}, "stiff_vibrations_per_cm": [2650], "bonded_neighbours_Å": {"Br80": "H81 1.42", "H81": "Br80 1.42"}, "hirshfeld_charges_e": {"Br80": -0.09, "H81": 0.09}, "homo_lumo_gap_eV": {"r²SCAN+rVV10": 6.77, "HSE06-D3(BJ)": 7.31}}, {"state": "the adsorbed complex", "is": "a minimum off the path, the lowest that was found with the gas whole, which may lie at another site", "energy_eV": -0.28, "lengths_Å": {"Br80–H81": 1.5, "H81–Ge52": 2.11, "Br80–Ge52": 3.59}, "stiff_vibrations_per_cm": [1762, 2164], "bonded_neighbours_Å": {"Ge52": "Ge44 2.44, Ge45 2.45, Si49 2.46", "Br80": "H81 1.50", "H81": "Br80 1.50"}, "hirshfeld_charges_e": {"Ge52": 0.04, "Br80": -0.1, "H81": 0.01}, "moments_muB": {"cell": 1.0, "Ge52": 0.35, "H81": 0.15, "Br80": 0.13}, "gap_eV": {"r²SCAN+rVV10": 0.71, "HSE06-D3(BJ)": 1.07}, "dipole_e_Å": -0.25}, {"state": "the path's start", "is": "a minimum", "energy_eV": -0.18, "lengths_Å": {"Ge52–Br80": 3.53, "Br80–H81": 1.43}}, {"state": "the path's end", "is": "a minimum", "energy_eV": 0.58, "lengths_Å": {"Ge52–Br80": 2.35, "Br80–H81": 4.42}, "stiff_vibrations_per_cm": [2171], "bonded_neighbours_Å": {"Ge52": "Br80 2.35, Ge44 2.44, Ge45 2.45, Si49 2.46", "Br80": "Ge52 2.35", "H81": "none"}, "hirshfeld_charges_e": {"Ge52": 0.08, "Br80": -0.14, "H81": 0.0}, "moments_muB": {"cell": 1.0, "H81": 1.0}, "gap_eV": {"r²SCAN+rVV10": 1.67, "HSE06-D3(BJ)": 2.05}, "dipole_e_Å": -0.22}, {"state": "the surface after the step", "is": "a minimum", "lengths_Å": {"Ge52–Br80": 2.35}, "stiff_vibrations_per_cm": [2169], "bonded_neighbours_Å": {"Ge52": "Br80 2.35, Ge44 2.44, Ge45 2.45, Si49 2.46", "Br80": "Ge52 2.35"}, "hirshfeld_charges_e": {"Ge52": 0.08, "Br80": -0.14}, "gap_eV": {"r²SCAN+rVV10": 1.67, "HSE06-D3(BJ)": 2.05}, "band_edges_from_the_vacuum_eV": {"r²SCAN+rVV10": {"highest_filled": -5.38, "lowest_empty": -3.71}, "HSE06-D3(BJ)": {"highest_filled": -5.59, "lowest_empty": -3.54}}, "dipole_e_Å": -0.21}, {"state": "the leaving gas", "is": "an atom of H", "bonded_neighbours_Å": {"H81": "none"}, "hirshfeld_charges_e": {"H81": 0.0}, "moments_muB": {"molecule": 1.0, "H81": 1.0}}]}, "structures": {"about": "Positions in Å of the reacting groups and the atoms that hold them, with the vacuum along +z. The minima and saddles are r²SCAN+rVV10's. The slab is periodic in its plane, so two bonded atoms may be printed a cell apart.", "the path's start": "Ge44 6.83 1.43 13.95; Ge45 9.63 4.23 13.86; Si49 6.05 5.10 15.12; Ge52 7.76 3.33 15.17; Br80 10.35 2.65 17.48; H81 11.47 2.08 18.14", "the path's end": "Ge44 6.81 1.41 13.93; Ge45 9.65 4.24 13.85; Si49 6.05 5.10 15.13; Ge52 7.76 3.33 15.11; Br80 8.38 2.78 17.31; H81 10.31 0.51 20.57"}, "notes_on_the_results": {"doubts": ["Another proposed path, which might be lower, came to nothing in DFT. It reacted in another way first."]}, "run_times": ["search for the step's paths with the learned potential PET-MAD and D3(BJ) (81 atoms): 2,409 s on 16 vCPUs (AMD EPYC).", "starts for a second search with the learned potential PET-MAD and D3(BJ) (81 atoms): 189 s on 8 vCPUs (AMD EPYC).", "searches for saddles and their ends with a learned potential, and not DFT (81 atoms): 40 s on one shared H100.", "single points on a second search's paths with the learned potential PET-MAD and D3(BJ) (81 atoms): 30 s on 4 vCPUs (Intel Xeon).", "search for the lowest product with the learned potential PET-MAD and D3(BJ) (81 atoms): 87 s on 16 vCPUs (Intel Xeon).", "first guesses at the step's saddles with the learned potential PET-MAD and D3(BJ) (81 atoms): 259 s on 16 vCPUs (AMD EPYC).", "relaxations with a learned potential, and not DFT (80 atoms): 14 s on one shared H100.", "checks of the proposed structures with the learned potential PET-MAD and D3(BJ) (81 atoms): 27 s on 8 vCPUs (AMD EPYC).", "single points of a molecule or a capped cluster in HSE06-D3(BJ), ωB97M-V, r²SCAN+rVV10, in a triple-zeta basis, in PySCF, 6 runs (1 to 15 atoms): 7 to 328 s each on 8 vCPUs (AMD EPYC, Intel Xeon).", "CCSD(T) of a molecule or a capped cluster in a triple-zeta basis, with MP2 in a quadruple-zeta one, in PySCF, 2 runs (13 to 14 atoms): 471 to 1,376 s each on 16 vCPUs (AMD EPYC, Intel Xeon).", "CCSD(T) of a molecule or a capped cluster in a triple-zeta basis, with MP2 in a quadruple-zeta one, in PySCF, 2 runs (1 to 2 atoms): 4 to 9 s each on 8 vCPUs (AMD EPYC).", "CCSD(T) of a molecule or a capped cluster in a triple-zeta basis, with MP2 in a quadruple-zeta one, in PySCF, in which at least one calculation stopped for want of memory, 2 runs (15 atoms): 175 to 238 s each on 16 vCPUs (AMD EPYC, Intel Xeon).", "CCSD(T) of a molecule or a capped cluster in a triple-zeta basis, with MP2 in a quadruple-zeta one, in PySCF, 2 runs (15 atoms): 2,058 to 2,666 s each on 32 vCPUs (AMD EPYC, Intel Xeon)."]}